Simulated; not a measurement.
{"formula": "Sc2Zr4Sn3C3", "space_group": "C2/c", "property": "electric field gradients and quadrupole couplings", "method": {"name": "r²SCAN", "program": "dft", "known_error": "In our tests on 74 crystals, 83 quadrupole couplings of various elements lay typically 10% from the measured ones, and within 25% four times in five, though small ones can be far off."}, "notes": ["The gradients are for atoms at rest. Vzz is the tensor's principal value of largest size. A coupling is the size of eQVzz/h, for the isotope's tabulated quadrupole moment Q (Stone, IAEA, INDC(NDS)-0833, 2021). A site's number counts its element's sites in the structure's order.", "Spin–orbit coupling is left out, which can move the gradients at and beside Sn. In our tests it moved some heavy elements' by next to nothing, and Bi's in Bi₂Se₃ by over half."], "caution": "Some of these results are doubtful; see the notes after them.", "structure": {"cell": {"a": 10.128, "b": 5.848, "c": 15.065, "beta": 102.99}, "sites": [["Sc", "8f", 0.0535, 0.0818, 0.9159], ["Zr", "8f", 0.1111, 0.4135, 0.0833], ["Zr", "8f", 0.2238, 0.4182, 0.4167], ["Sn", "4e", 0, 0.5831, 0.25], ["Sn", "8f", 0.1668, 0.0833, 0.2506], ["C", "4c", 0.25, 0.25, 0], ["C", "8f", 0.0849, 0.2546, 0.5]], "relaxed_in": "r²SCAN", "starting_structure": "a calculated one from the Open Quantum Materials Database"}, "values": {"sites": {"Sc": {"Vzz_1e21_V_per_m2": 1.56, "asymmetry": 0.19, "Vzz_axis": "at 55° to its shortest bond (to C)", "isotope": "45Sc", "quadrupole_coupling_size_MHz": 8.28, "highest_NQR_line_MHz": 1.77}, "Zr1": {"Vzz_1e21_V_per_m2": 3.74, "asymmetry": 0.2, "isotope": "91Zr", "quadrupole_coupling_size_MHz": 15.9, "highest_NQR_line_MHz": 4.73}, "Zr2": {"Vzz_1e21_V_per_m2": 3.73, "asymmetry": 0.2, "isotope": "91Zr", "quadrupole_coupling_size_MHz": 15.9, "highest_NQR_line_MHz": 4.73}, "Sn1": {"Vzz_1e21_V_per_m2": -34.3, "asymmetry": 0.03}, "Sn2": {"Vzz_1e21_V_per_m2": -34.0, "asymmetry": 0.04}, "C1": {"Vzz_1e21_V_per_m2": 0.56, "asymmetry": 0.3}, "C2": {"Vzz_1e21_V_per_m2": 0.32, "asymmetry": 0.96}}}, "ground_state": {"method": "r²SCAN", "program": "dft", "energy_above_hull_meV_per_atom": 13, "magnetic_order": "none"}, "notes_on_the_results": {"notes": ["At Zr1, Zr2, Sn1, Sn2, C1 and C2, a coarser mesh of k-points may change the gradient by up to a quarter, or by 0.04 × 10²¹ V/m² where it is small.", "Where the asymmetry is near 1, Vzz's sign and axis say little."]}, "run_times": {"this_property": ["r²SCAN single point with electric field gradients, 2 runs (24 atoms): 29 s (225 k-points) and 58 s (484 k-points) on 16 vCPUs (Intel Xeon)."]}}